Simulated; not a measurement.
{"formula": "CsYBeTe3", "space_group": "Cmcm", "property": "electric field gradients and quadrupole couplings", "method": {"name": "r²SCAN+rVV10", "program": "dft", "known_error": "In our tests on 74 crystals, 83 quadrupole couplings of various elements lay typically 10% from the measured ones, and within 25% four times in five, though small ones can be far off."}, "notes": ["The gradients are for atoms at rest. Vzz is the tensor's principal value of largest size. A coupling is the size of eQVzz/h, for the isotope's tabulated quadrupole moment Q (Stone, IAEA, INDC(NDS)-0833, 2021). A site's number counts its element's sites in the structure's order.", "Spin–orbit coupling is left out, which can move the gradients at and beside Te. In our tests it moved some heavy elements' by next to nothing, and Bi's in Bi₂Se₃ by over half.", "The remaining notes are on the crystal's structure and ground state.", "The gap in r²SCAN+rVV10 is typically 20 to 30% too narrow, by our tests.", "With spin–orbit coupling a gap in r²SCAN+rVV10 is usually too narrow, so it needn't be nearer the real one than the gap without."], "caution": "Some of these results are doubtful; see the notes after them.", "values": {"sites": {"Cs": {"Vzz_1e21_V_per_m2": 4.14, "asymmetry": 0.97, "isotope": "133Cs", "quadrupole_coupling_size_MHz": 0.344, "highest_NQR_line_MHz": 0.066}, "Y": {"Vzz_1e21_V_per_m2": 2.69, "asymmetry": 0.5}, "Be": {"Vzz_1e21_V_per_m2": -0.26, "asymmetry": 0.71, "Vzz_axis": "along c", "isotope": "9Be", "quadrupole_coupling_size_MHz": 0.332, "highest_NQR_line_MHz": 0.179}, "Te1": {"Vzz_1e21_V_per_m2": 17.9, "asymmetry": 0.38}, "Te2": {"Vzz_1e21_V_per_m2": 18.2, "asymmetry": 0.16}}}, "structure": {"cell": {"a": 4.289, "b": 16.771, "c": 11.559}, "sites": [["Cs", "4c", 0, 0.2613, 0.25], ["Y", "4a", 0, 0, 0], ["Be", "4c", 0, 0.5406, 0.25], ["Te", "4c", 0, 0.9483, 0.25], ["Te", "8f", 0, 0.3796, 0.5707]], "relaxed_in": "r²SCAN+rVV10", "starting_structure": "a calculated one, made by putting other elements into a structure from the Materials Project or the Crystallography Open Database and relaxing it with the learned potential PET-OMat"}, "ground_state": {"method": "r²SCAN+rVV10", "program": "dft", "energy_above_hull_meV_per_atom": 24, "magnetic_order": "none"}, "notes_on_the_results": {"notes": ["Where the asymmetry is near 1, Vzz's sign and axis say little."]}, "run_times": {"this_property": ["r²SCAN+rVV10 single point with electric field gradients (12 atoms, 120 k-points): 52 s on 4 vCPUs (Intel Xeon)."]}}